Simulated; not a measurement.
{"formula": "CsK(OH)I", "space_group": "P2_1/m", "property": "effective masses", "method": {"name": "r²SCAN+rVV10 without spin–orbit coupling or phonons, as the bare bands' conductivity masses, averaged over each edge's carriers at 300 K", "program": "The DFT code and BoltzTraP2 26.3.1", "known_error": "In our tests against HSE06 with spin–orbit coupling, r²SCAN's mean masses were 8% off for the electrons of 12 semiconductors and 13% off for the holes of nine, which were mostly too light."}, "notes": ["A carrier's mass is the harmonic mean over directions.", "The distance to the next band is the least at one k-point, among the states within 0.1 eV of the edge.", "Spin–orbit coupling on its heavy atoms can change the masses markedly.", "Values are capped at 50 mₑ. A heavier mass is only rough, and the interpolation's noise can make it far too light.", "The remaining notes are on the crystal's structure and ground state.", "The gap in r²SCAN+rVV10 is typically 20 to 30% too narrow, by our tests.", "With spin–orbit coupling a gap in r²SCAN+rVV10 is usually too narrow, so it needn't be nearer the real one than the gap without."], "values": {"electron_mass_mₑ": 0.38, "electron_masses_by_direction_mₑ": {"at 4° from a": 0.36, "across that direction": 0.4}, "electron_density_of_states_mass_mₑ": 0.38, "effective_density_of_conduction_states_at_300_K_per_cm3": 5.8e+18, "conduction_bottom_at": "Γ", "distance_to_the_next_conduction_band_eV": 0.81, "hole_mass_mₑ": 1.5, "hole_masses_by_direction_mₑ": {"along b": 0.56, "along c": 4.0, "normal to the bc plane": "over 50"}, "hole_density_of_states_mass_mₑ": 3.5, "effective_density_of_valence_states_at_300_K_per_cm3": 1.7e+20, "valence_top_at": "Γ", "distance_to_the_next_valence_band_eV": 0.03}, "structure": {"cell": {"a": 7.391, "b": 4.462, "c": 9.351, "beta": 108.88}, "sites": [["Cs", "2e", 0.2006, 0.25, 0.3758], ["K", "2e", 0.1911, 0.25, 0.9739], ["O", "2e", 0.8277, 0.25, 0.8496], ["H", "2e", 0.6899, 0.25, 0.821], ["I", "2e", 0.6578, 0.25, 0.2652]], "relaxed_in": "r²SCAN+rVV10", "starting_structure": "a calculated one from the Open Quantum Materials Database"}, "ground_state": {"method": "r²SCAN+rVV10", "program": "dft", "energy_above_hull_meV_per_atom": 40, "magnetic_order": "none"}, "notes_on_the_results": {"notes": ["Holes, whose edge lies at Γ: 0.56 mₑ along b, 3.98 along c and 230 normal to the bc plane, with a harmonic mean of 1.48. Their density-of-states mass, with all bands and valleys, is 3.54 mₑ. At the edge's own wavevector, the next band lies 0.17 eV lower. Among the states within 0.1 eV of the edge, that vertical distance falls to about 0.03 eV."]}, "run_times": {"this_property": ["r²SCAN+rVV10 single point with band energies, 6 runs (10 atoms, 36 k-points): from 9 s (bands at 59 k-points) to 26 s (bands at 320 k-points) on 16 vCPUs (Intel Xeon), summing to 98 s.", "BoltzTraP2, band interpolation and Boltzmann transport (10 atoms, 7 bands, 578 irreducible k-points): 43 s on 4 vCPUs (AMD EPYC).", "Together these used 29 vCPU-minutes."]}}